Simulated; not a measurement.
{"formula": "CsTmCdBr6", "space_group": "P312", "property": "refractive index and optical absorption", "method": {"name": "r²SCAN+rVV10 by independent particles, moved to HSE06's gap, without excitons, local fields, phonons or spin–orbit coupling", "program": "our DFT code", "known_error": "We have no test with 4f electrons held in the core, and in our tests on 54 other crystals with direct gaps over 1.2 eV, it missed the refractive index measured below the gap by 3% on average."}, "notes": ["The 4f electrons of Tm are held in the core, so every transition from or to them is missing, and the real crystal can absorb light below these onsets.", "The onsets rest on HSE06's gap, which is too narrow in such halides, and leave out excitons, which lower a real edge and so take back part of that error. In our tests on five, that gap lay from 1.5 eV under the measured edge of absorption to 0.3 above it.", "The remaining notes are on the crystal's structure and ground state.", "Tm is calculated as trivalent, with its 4f electrons held in the core, so their moment and levels are left out. Its PAW file is pslibrary's, regenerated with an added f projector that was set by agreement with VASP.", "Tm's empty 4f level may really lie below the conduction band, and narrow the gap.", "The gap in r²SCAN+rVV10 is usually too narrow, unless a real 4f level lies inside it."], "values": {"refractive_index_at_long_wavelengths": 1.75, "electronic_permittivity": 3.07, "refractive_index_at_589_nm": 1.79, "refractive_index_at_589_nm_by_polarisation": {"across c": 1.79, "along c": 1.78}, "birefringence_at_long_wavelengths": 0.012, "birefringence_at_589_nm": 0.016, "abbe_number": 29, "onset_of_direct_absorption_at_1_per_μm_eV": 4.8, "onset_above_band_gap_eV": 0.09, "onset_of_direct_absorption_at_10_per_μm_eV": 5.18, "direct_absorption_at_589_nm_per_μm": 0, "efficiency_of_an_ideal_solar_cell_0.5_μm_thick_by_direct_absorption_percent": 0.0}, "structure": {"cell": {"a": 7.1, "c": 8.046}, "sites": [["Cs", "1a", 0, 0, 0], ["Tm", "1d", "1/3", "2/3", 0.5], ["Cd", "1f", "2/3", "1/3", 0.5], ["Br", "6l", 0.0023, 0.3695, 0.6992]], "relaxed_in": "r²SCAN+rVV10", "starting_structure": "a calculated one from the Alexandria database"}, "ground_state": {"method": "r²SCAN+rVV10", "program": "our DFT code", "energy_above_hull_meV_per_atom": 46, "magnetic_order_without_4f_moments": "none"}, "notes_on_the_results": {"notes": ["Every transition is moved up by 0.67 eV, which makes the least direct gap 4.71 eV, as in HSE06. That is also its band gap, to within 0.02 eV.", "The transition across r²SCAN+rVV10's least direct gap, at Γ, is weak: its Kane energy 2|p|²/m is 0.76 eV, as a mean over polarisations (1.1 across c and 0.00 along c). That is summed over the 2 transitions within about 0.03 eV of the lowest. The first transition at that point whose mean Kane energy is 1 eV or more lies 0.25 eV higher.", "Some polarisation reaches 1 per μm at 4.75 eV, and at 5.13 eV all of them do, a spread of 0.37 eV. By axis, it is first reached at 4.75 eV across c and 5.13 eV along c.", "Up to 12 eV, the mean ε₂, smoothed by 0.1 eV, has peaks of 2.2 at 5.5 eV, 3.6 at 6.7 eV, 3.5 at 7.1 eV and 4.5 at 8.5 eV."]}, "run_times": {"this_property": ["Our DFT code, HSE06 single point with band energies (9 atoms, 3×3×3 k-mesh, bands at 6 k-points): 81 s on 16 vCPUs (Intel Xeon).", "Our DFT code, r²SCAN+rVV10 single point with independent-particle optics (9 atoms, 4×4×4 k-mesh, 106 bands, k·p interpolation between the k-points): 1.9 min on 4 vCPUs (Intel Xeon).", "Our DFT code, r²SCAN+rVV10 single point with independent-particle optics (9 atoms, 4×4×4 k-mesh, 1 k-point for the optics, 33 empty bands): 76 s on 4 vCPUs (Intel Xeon).", "Together these used 34 vCPU-minutes."]}}